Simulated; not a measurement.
{"formula": "Sb5O7I", "space_group": "P2_1/c", "property": "relaxed structure and ground state", "method": {"name": "rev-vdW-DF2", "program": "VASP 6.6.1", "in_general": "The crystal is relaxed with density functional theory in VASP, a plane-wave PAW code, using rev-vdW-DF2, a nonlocal van der Waals functional, with spin. DFT starts from a learned potential's guess (PET-MAD or PET-OMat) where that lies near the starting structure, and from the starting structure too where the guess goes far. A few collinear magnetic orders are tried wherever a moment survives, and the relaxation keeps the starting symmetry unless such an order lowers it. All this is at 0 K, for perfectly ordered crystals, without zero-point energy, spin–orbit coupling or a Hubbard U. VASP gives the energies, forces and stresses, and our own optimiser moves the atoms and the cell, with the stress corrected for the finite cutoff.", "caveats": ["Spin–orbit coupling, which is left out, may narrow this gap. In our tests on 207 iodides, pooled over methods from PBE and r²SCAN to hybrids and G₀W₀, it took 0.2 eV off the gap in the median, and up to 0.5."]}, "values": {"volume_Å3_per_atom": 19.2, "density_g_per_cm3": 5.64, "formation_energy_eV_per_atom": -1.287, "band_gap_eV": 2.47, "least_direct_gap_eV": 2.47, "magnetic_order": "none"}, "structure": {"cell": {"a": 6.822, "b": 12.669, "c": 13.522, "beta": 121.31}, "sites": [["Sb", "4e", 0.041, 0.2365, 0.0964], ["Sb", "4e", 0.331, 0.2405, 0.4333], ["Sb", "4e", 0.3285, 0.5476, 0.0817], ["Sb", "4e", 0.3264, 0.5441, 0.5703], ["Sb", "4e", 0.341, 0.7436, 0.2552], ["O", "4e", 0.0122, 0.6089, 0.5006], ["O", "4e", 0.1033, 0.6706, 0.0445], ["O", "4e", 0.3392, 0.2477, 0.5873], ["O", "4e", 0.3874, 0.6692, 0.4928], ["O", "4e", 0.4527, 0.6271, 0.7164], ["O", "4e", 0.4734, 0.6137, 0.0003], ["O", "4e", 0.4722, 0.14, 0.2775], ["I", "4e", 0.0409, 0.0052, 0.7439]], "relaxed_in": "rev-vdW-DF2", "starting_structure": "a measured one from the Crystallography Open Database", "before_relaxation": {"space_group": "P2_1/c", "cell": {"a": 6.772, "b": 12.726, "c": 13.392, "beta": 120.1}, "sites": [["Sb", "4e", 0.0404, 0.2379, 0.0939], ["Sb", "4e", 0.3243, 0.2419, 0.4316], ["Sb", "4e", 0.3278, 0.5523, 0.0819], ["Sb", "4e", 0.3326, 0.5504, 0.5758], ["Sb", "4e", 0.3494, 0.7447, 0.2619], ["O", "4e", 0.0258, 0.6164, 0.5074], ["O", "4e", 0.0916, 0.6661, 0.0389], ["O", "4e", 0.3351, 0.2486, 0.5853], ["O", "4e", 0.4076, 0.6659, 0.4989], ["O", "4e", 0.4617, 0.6346, 0.7175], ["O", "4e", 0.4736, 0.62, 0.0048], ["O", "4e", 0.4847, 0.141, 0.2787], ["I", "4e", 0.0305, 0.0048, 0.746]]}}, "measured": ["Measured at an unlisted temperature: a = 6.772 Å, b = 12.726 Å, c = 13.392 Å and β = 120.10° (Krämer, Acta Crystallographica B 31, 234, 1975; COD 2106366). The relaxed volume is the same. In the measured cell, the relaxed fractional coordinates put every atom within 0.14 Å of its measured place."], "notes_on_the_results": {"notes": ["Relaxed Sb₅O₇I: space group P2_1/c, 52 atoms in the primitive cell, 19.20 Å³ per atom, 5.64 g/cm³", "Neighbours: Sb1 has 5 O (3 at 1.99 to 2.11 and 2 at 2.66 to 2.94 Å) [SbO₃ trigonal pyramid; 2 more O at 3.50 to 3.59 Å]. Sb2 and Sb3 have 3 O at 1.98 to 2.06 Å [SbO₃ trigonal pyramid]. Sb4 has 4 O (3 at 2.00 to 2.06 and 1 at 2.78 Å) [SbO₃ trigonal pyramid]. Sb5 has 4 O (3 at 1.99 to 2.12 and 1 at 2.61 Å) [SbO₃ trigonal pyramid]. O1 and O4 have 3 Sb (2 at 1.99 to 2.06 and 1 at 2.66 to 2.78 Å, the nearest two 115 to 126° apart). O2 has 3 Sb (1 at 2.01, 1 at 2.06 and 1 at 2.61 Å, the nearest two 128° apart). O3 has 3 Sb (1 at 2.06, 1 at 2.11 and 1 at 2.12 Å). O5 and O6 have 2 Sb at 1.98 to 2.00 Å (120 to 132° apart). O7 has 4 Sb (2 at 2.03 to 2.04 and 2 at 2.94 to 3.02 Å, the nearest two 113° apart). I has 4 O at 3.56 to 3.69 Å. The shortest Sb–Sb distance is 3.38 Å.", "The strongest bonds, judged by their lengths, form layers and single I atoms, and the shortest contact between those is O–O at 2.76 Å. That joins two of one kind of part, and not parts of different kinds.", "Formation energy: −1.287 eV per atom, from rhombohedral Sb (space group R-3m), O₂ molecules and solid I₂ (space group Cmce).", "Magnetism: no moments survive from a start with parallel spins.", "Band gap (rev-vdW-DF2): 2.47 eV, direct, at Γ. Spin–orbit coupling, which is left out, may narrow this gap. In our tests on 207 iodides, pooled over methods from PBE and r²SCAN to hybrids and G₀W₀, it took 0.2 eV off the gap in the median, and up to 0.5."]}, "run_times": {"this_calculation": ["The learned potential PET-MAD, first guess at the structure, which DFT may not use (52 atoms): 21 s on 4 vCPUs (AMD EPYC).", "VASP, rev-vdW-DF2 single point (52 atoms, 6 k-points, spin-polarised, light settings): 13 min on 32 vCPUs (AMD EPYC).", "The learned potential PET-OMat, finite-difference Hessian to precondition DFT's relaxation, 2 runs (52 atoms): 19 to 27 s each on 4 vCPUs (AMD EPYC).", "VASP, rev-vdW-DF2 relaxation, 2 runs (52 atoms): 47 min (24 k-points, 3 steps) and 56 min (6 k-points, 10 steps) on 32 vCPUs (AMD EPYC).", "VASP, rev-vdW-DF2 single point with band energies (52 atoms, 12 k-points, bands at 63 k-points): 77 min on 32 vCPUs (AMD EPYC).", "Together these used 103 vCPU-hours."]}}